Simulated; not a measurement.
{"material": "amorphous Si₀.₆Sc₀.₄O₁.₈ on 4H-SiC", "family": "amorphous insulators on GaN and silicon carbide", "design": {"channel": "4H-SiC", "host": "Si", "guest": "Sc", "share": 0.4, "nitrogen": 0}, "what": "one cell of amorphous Si₀.₆Sc₀.₄O₁.₈", "formula": "Sc16O72Si24", "method": "Quenched from the melt with the learned potential PET-MAD, which also gave the vibrations, and relaxed with its cell in r²SCAN (our DFT code). The gap with vibrations is from one snapshot, so its difference from the gap at rest is noisy. A gap is at Γ. It passes over one filled level for every 20 anions, and up to as many empty ones that are spread over fewer than ten atoms. The optical permittivity is from r²SCAN in VASP.", "check_against_measurements": {"summary": "Barriers for holes were compared with 18 photoemission values from three groups, mostly of simple oxides on GaN. A change of insulator within one group's values was 0.63 eV off, against 1.03 eV for predicting no change, but among the metal oxides alone it was hardly better than predicting no change. Barriers for electrons failed the same check (1.6 eV off, no better than no change), and oxynitrides, the interface's own dipole and the other properties are unchecked.", "properties": {"barrier for holes": {"bar": "missed, with an error in a change of 0.63 eV, where 0.5 was allowed and predicting no change gives 1.03", "least_change_taken_as_resolved": "0.65 eV"}}, "failed": {"barrier for electrons": "an error in a change of 1.63 eV, against a bar of 0.50 and 1.60 for predicting no change"}}, "caveats": ["The hybrid's gaps of these glasses can miss those of real films by about 2 eV either way. Silica's is 9.9 eV against a measured 8.9 (Afanas'ev and Stesmans, 2000), and MgO's barriers on GaN are 2.3 eV for holes and 0.1 for electrons, against a measured 1.2 and 2.8 (Supardan and colleagues, 2019)."], "caution": "Some of these results are doubtful; see the notes after them.", "quench_ps": 14.4, "partly_crystallised": false, "density_g_cm3": 2.655, "optical_permittivity_zz": 2.722, "gap_ev": {"r2scan": 4.916, "hse06": 6.346, "dielectric_dependent_pbe0": 8.415, "dielectric_dependent_pbe0_with_vibrations": 8.061}, "cations": {"Sc": {"anions_around": 5.562, "median_bond_angstrom": 2.118}, "Si": {"anions_around": 4.042, "median_bond_angstrom": 1.626}}, "largest_force_left_ev_angstrom": 0.054, "structure_from_learned_potential": {"lattice_angstrom": [[11.671, 0.0, 0.0], [0.0, 11.671, 0.0], [0.0, 0.0, 11.671]], "sites_fractional": [["Si", 0.0049, 0.4988, 0.8714], ["Sc", 0.0463, 0.2126, 0.1436], ["O", 0.3223, 0.3745, 0.3546], ["Si", 0.6814, 0.6073, 0.5817], ["O", 0.0079, 0.6131, 0.7929], ["O", 0.3935, 0.5573, 0.7164], ["Si", 0.3388, 0.1148, 0.7239], ["Si", 0.0538, 0.906, 0.386], ["Si", 0.8886, 0.2967, 0.9165], ["O", 0.6427, 0.977, 0.9195], ["Si", 0.1563, 0.666, 0.3076], ["O", 0.8428, 0.9143, 0.0873], ["O", 0.2417, 0.8917, 0.0065], ["O", 0.5872, 0.565, 0.2863], ["O", 0.3067, 0.1684, 0.3648], ["O", 0.2947, 0.6637, 0.2701], ["O", 0.442, 0.0249, 0.0792], ["O", 0.0213, 0.9006, 0.5176], ["O", 0.4607, 0.7441, 0.1133], ["Si", 0.4226, 0.6252, 0.6028], ["O", 0.7722, 0.9571, 0.5049], ["O", 0.3651, 0.3277, 0.9284], ["O", 0.1563, 0.6492, 0.6284], ["Si", 0.3951, 0.2644, 0.285], ["O", 0.8856, 0.6751, 0.1206], ["Si", 0.1021, 0.7056, 0.7438], ["O", 0.0651, 0.7509, 0.0107], ["O", 0.6318, 0.4273, 0.124], ["O", 0.0334, 0.2409, 0.3111], ["O", 0.206, 0.7316, 0.8351], ["O", 0.7537, 0.8905, 0.7174], ["Si", 0.3555, 0.6592, 0.1399], ["Si", 0.8152, 0.0768, 0.5618], ["Sc", 0.3476, 0.1702, 0.998], ["O", 0.0824, 0.2104, 0.5367], ["O", 0.493, 0.1571, 0.2674], ["Si", 0.1963, 0.7654, 0.9686], ["Si", 0.9373, 0.9688, 0.1687], ["O", 0.7273, 0.5847, 0.9903], ["Sc", 0.5829, 0.2617, 0.6238], ["Sc", 0.7754, 0.0642, 0.0178], ["Si", 0.2846, 0.0285, 0.3468], ["O", 0.5882, 0.3615, 0.7638], ["O", 0.1353, 0.5812, 0.4141], ["O", 0.0851, 0.6187, 0.2006], ["O", 0.1525, 0.0118, 0.4001], ["Sc", 0.1157, 0.2947, 0.7042], ["O", 0.9146, 0.1055, 0.1425], ["O", 0.9453, 0.9374, 0.3052], ["Si", 0.0146, 0.6441, 0.0847], ["Sc", 0.4222, 0.5155, 0.3441], ["O", 0.5771, 0.9138, 0.6115], ["O", 0.1216, 0.7952, 0.3376], ["O", 0.4445, 0.3149, 0.5484], ["Sc", 0.4353, 0.4241, 0.8082], ["Sc", 0.6219, 0.015, 0.7541], ["O", 0.9216, 0.0527, 0.6555], ["Sc", 0.1034, 0.0286, 0.5907], ["Si", 0.9823, 0.2429, 0.4381], ["O", 0.9868, 0.2941, 0.012], ["Sc", 0.2902, 0.2951, 0.5073], ["O", 0.8368, 0.7558, 0.9108], ["O", 0.2804, 0.2387, 0.6884], ["O", 0.0984, 0.1119, 0.7536], ["O", 0.7157, 0.7381, 0.5461], ["O", 0.3977, 0.7591, 0.6055], ["O", 0.186, 0.1177, 0.0652], ["O", 0.9345, 0.2434, 0.7898], ["O", 0.0258, 0.5324, 0.0041], ["O", 0.7041, 0.3189, 0.5278], ["Si", 0.9632, 0.1078, 0.7793], ["Sc", 0.5655, 0.899, 0.0575], ["O", 0.7764, 0.2273, 0.9496], ["O", 0.7495, 0.3994, 0.3229], ["O", 0.4114, 0.5314, 0.1511], ["O", 0.331, 0.0852, 0.8557], ["O", 0.3459, 0.2809, 0.1554], ["Si", 0.1955, 0.9835, 0.1023], ["O", 0.2781, 0.0183, 0.6368], ["Sc", 0.4107, 0.919, 0.5712], ["Sc", 0.5847, 0.6023, 0.0935], ["O", 0.5306, 0.2167, 0.0466], ["Sc", 0.6853, 0.4877, 0.8513], ["O", 0.4771, 0.1059, 0.6892], ["Sc", 0.4672, 0.3781, 0.0605], ["O", 0.1793, 0.4219, 0.5773], ["O", 0.0963, 0.4108, 0.8202], ["O", 0.3753, 0.9534, 0.4147], ["O", 0.6726, 0.7619, 0.0857], ["Si", 0.7867, 0.7072, 0.0267], ["O", 0.0685, 0.9423, 0.1319], ["O", 0.0365, 0.8254, 0.7307], ["Si", 0.7066, 0.8668, 0.5882], ["O", 0.5141, 0.3643, 0.3011], ["O", 0.6477, 0.0371, 0.1418], ["O", 0.7122, 0.1226, 0.6459], ["O", 0.9216, 0.3659, 0.4677], ["Si", 0.6318, 0.4338, 0.2612], ["O", 0.878, 0.1493, 0.4626], ["O", 0.692, 0.5849, 0.7168], ["Sc", 0.8938, 0.8658, 0.811], ["O", 0.9078, 0.0298, 0.8779], ["O", 0.5457, 0.5907, 0.5415], ["Si", 0.7862, 0.4018, 0.4591], ["O", 0.8737, 0.4335, 0.8717], ["O", 0.7689, 0.5315, 0.5061], ["O", 0.2719, 0.9799, 0.2183], ["Si", 0.532, 0.1152, 0.1412], ["O", 0.2645, 0.6666, 0.0382], ["O", 0.525, 0.5027, 0.9375], ["Si", 0.1946, 0.5531, 0.5368], ["O", 0.3331, 0.5717, 0.5014]]}, "structure_after_r2scan": {"lattice_angstrom": [[11.744, 0.033, -0.092], [0.033, 11.703, -0.067], [-0.092, -0.067, 11.582]], "sites_fractional": [["Si", 0.0018, 0.4964, 0.8691], ["Sc", 0.0451, 0.2116, 0.1442], ["O", 0.3288, 0.3752, 0.3576], ["Si", 0.6773, 0.6076, 0.5803], ["O", 0.004, 0.6082, 0.7884], ["O", 0.3967, 0.5586, 0.7187], ["Si", 0.3414, 0.1138, 0.7239], ["Si", 0.0583, 0.9065, 0.3848], ["Si", 0.8867, 0.2957, 0.9151], ["O", 0.6425, 0.9776, 0.9202], ["Si", 0.159, 0.6659, 0.307], ["O", 0.844, 0.9156, 0.083], ["O", 0.2381, 0.893, 0.0014], ["O", 0.5897, 0.5643, 0.2906], ["O", 0.3078, 0.1698, 0.3641], ["O", 0.2968, 0.6641, 0.2724], ["O", 0.4439, 0.0267, 0.081], ["O", 0.0272, 0.9022, 0.5172], ["O", 0.4619, 0.7451, 0.1171], ["Si", 0.4218, 0.6231, 0.603], ["O", 0.7715, 0.9544, 0.5032], ["O", 0.3703, 0.3268, 0.9269], ["O", 0.1527, 0.6462, 0.6268], ["Si", 0.3964, 0.2653, 0.2854], ["O", 0.8871, 0.6798, 0.1205], ["Si", 0.0966, 0.701, 0.7424], ["O", 0.064, 0.7516, 0.0088], ["O", 0.6336, 0.4295, 0.1236], ["O", 0.0295, 0.2392, 0.3136], ["O", 0.2019, 0.7263, 0.8341], ["O", 0.7524, 0.8912, 0.7166], ["Si", 0.3574, 0.6613, 0.1421], ["Si", 0.8146, 0.0745, 0.5609], ["Sc", 0.3485, 0.1718, 0.9991], ["O", 0.0762, 0.207, 0.5395], ["O", 0.494, 0.1583, 0.2709], ["Si", 0.1943, 0.7651, 0.9675], ["Si", 0.9384, 0.9695, 0.1665], ["O", 0.7283, 0.5843, 0.9941], ["Sc", 0.5866, 0.2626, 0.6278], ["Sc", 0.7739, 0.0667, 0.0188], ["Si", 0.2848, 0.0306, 0.3449], ["O", 0.5926, 0.3618, 0.769], ["O", 0.1361, 0.5791, 0.4106], ["O", 0.0876, 0.6203, 0.1978], ["O", 0.1549, 0.0131, 0.3982], ["Sc", 0.115, 0.2916, 0.7034], ["O", 0.9139, 0.1059, 0.1428], ["O", 0.9493, 0.9363, 0.3029], ["Si", 0.014, 0.6462, 0.0828], ["Sc", 0.427, 0.517, 0.3461], ["O", 0.5765, 0.9167, 0.6083], ["O", 0.1266, 0.7954, 0.3382], ["O", 0.4462, 0.3219, 0.5604], ["Sc", 0.4388, 0.4234, 0.8076], ["Sc", 0.623, 0.016, 0.7537], ["O", 0.922, 0.0509, 0.6538], ["Sc", 0.1062, 0.0305, 0.5917], ["Si", 0.9772, 0.2408, 0.4402], ["O", 0.985, 0.2936, 0.0123], ["Sc", 0.2954, 0.2977, 0.5106], ["O", 0.8324, 0.7516, 0.9075], ["O", 0.2782, 0.2342, 0.686], ["O", 0.0975, 0.1105, 0.7564], ["O", 0.7081, 0.7379, 0.5433], ["O", 0.3992, 0.7572, 0.6039], ["O", 0.185, 0.1198, 0.0619], ["O", 0.9318, 0.2411, 0.7885], ["O", 0.0226, 0.5336, 0.0022], ["O", 0.7035, 0.3219, 0.5316], ["Si", 0.9627, 0.1062, 0.7794], ["Sc", 0.5669, 0.9006, 0.0587], ["O", 0.7756, 0.2275, 0.9484], ["O", 0.7495, 0.3953, 0.3246], ["O", 0.4137, 0.5338, 0.1523], ["O", 0.3333, 0.0842, 0.856], ["O", 0.3466, 0.2818, 0.1548], ["Si", 0.194, 0.9861, 0.0977], ["O", 0.2812, 0.0163, 0.6361], ["Sc", 0.4105, 0.9164, 0.5683], ["Sc", 0.5857, 0.6036, 0.0931], ["O", 0.5333, 0.2174, 0.0512], ["Sc", 0.6854, 0.4898, 0.8516], ["O", 0.4787, 0.109, 0.691], ["Sc", 0.4694, 0.379, 0.0628], ["O", 0.1795, 0.4199, 0.5761], ["O", 0.0934, 0.4075, 0.8205], ["O", 0.3768, 0.955, 0.4113], ["O", 0.6726, 0.7638, 0.084], ["Si", 0.7862, 0.7084, 0.0264], ["O", 0.0684, 0.9461, 0.1282], ["O", 0.0299, 0.8202, 0.7313], ["Si", 0.7044, 0.8669, 0.586], ["O", 0.5158, 0.3657, 0.2972], ["O", 0.6492, 0.0375, 0.145], ["O", 0.713, 0.1214, 0.6453], ["O", 0.9195, 0.3645, 0.4738], ["Si", 0.6336, 0.434, 0.2617], ["O", 0.873, 0.1485, 0.4614], ["O", 0.6871, 0.5879, 0.7167], ["Sc", 0.8923, 0.8646, 0.8143], ["O", 0.9074, 0.0304, 0.878], ["O", 0.5422, 0.5873, 0.538], ["Si", 0.7853, 0.4018, 0.4623], ["O", 0.8719, 0.4316, 0.8694], ["O", 0.7671, 0.5323, 0.5071], ["O", 0.2715, 0.9827, 0.2145], ["Si", 0.5341, 0.1159, 0.1446], ["O", 0.2649, 0.6703, 0.0403], ["O", 0.5253, 0.5046, 0.9391], ["Si", 0.1934, 0.5504, 0.5354], ["O", 0.3311, 0.5684, 0.503]]}, "notes_on_the_results": {"known_limit": "Against 12 measured cases on GaN and SiC, ten of this method's conduction edges were within about 0.8 eV, as often high as low. MgO's was about 3 eV too low, and that of an oxide of Al and Ti 1.5 eV too high. So a change in the barrier for electrons between insulators was no better than predicting none. "}, "run_times": ["r²SCAN and HSE06 on the channel's crystal in our DFT code (8 atoms): 8 s on 16 vCPUs (Intel Xeon).", "melt, quench and vibrations of the glass with PET-MAD, 6 runs (112 atoms): 978 to 3,005 s each on 4 vCPUs (AMD EPYC, Intel Xeon).", "r²SCAN relaxation of the glass in our DFT code, 6 runs (112 atoms): 117 to 459 s each on 16 vCPUs (AMD EPYC).", "levels of the glass in our DFT code, once with HSE06 and twice with dielectric-dependent PBE0, 6 runs (112 atoms): 226 to 379 s each on 16 vCPUs (AMD EPYC, Intel Xeon).", "melt and quench of the insulator on the channel with PET-MAD, 10 runs (278 atoms): 694 to 3,382 s each on 16 vCPUs (AMD EPYC, Intel Xeon).", "r²SCAN relaxation of the stack in our DFT code, 10 runs (374 atoms): 132 to 309 s each on 16 vCPUs (AMD EPYC, Intel Xeon)."]}